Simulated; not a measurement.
{"formula": "GdNi", "space_group": "Cmcm", "property": "orbital make-up of the electronic states", "method": {"name": "r²SCAN, with Löwdin's projections of the states", "program": "our DFT code", "known_error": "In our tests on 61 crystals, our DFT code and VASP agreed within 0.05 eV on a centre and 1 point on a share nine times in ten, but another choice of orbitals often changes a share by 10 to 60% of itself, and typically moves a centre by 0.1 eV, or by 0.3 for an early metal's d and 0.7 for a metal's p."}, "notes": ["Our DFT code projects the states on free atoms' orbitals, made orthogonal by Löwdin's method, and our own script averages over energy, so counts and shares are approximate.", "A shell's centre is the mean energy of the middle 80% of its filled states, over all its element's atoms, and its marks are the means around their 10% and 90% points. Its count includes its share of the bonds, so a formally empty shell has one too.", "r²SCAN puts Gd's filled 4f states about 3 eV too high, and its empty ones too low.", "Energies are from the Fermi level, and states are counted down to −12 eV, or −17 for Gd 5d. A shell may have gaps between its marks, so its centre is a mean and needn't be a level. Weight in a distant band can pull a mark far out, and the centre too.", "Densities of states are of both spins, and are converged to about 5%, except beside narrow peaks and in dips. Those at the Fermi level are averaged over about 0.1 eV, so beside a steep edge they take in its tail.", "The rest of the states lies in shells that aren't named, such as most elements' outer s, or in no orbital, as between the atoms. Most metals' empty p shells aren't projected on, so their neighbours' counts and shares take in part of that weight.", "The d shell of Gd is wide enough to take in part of the neighbours' states, so its weight in the filled states and at the Fermi level can be too high.", "These states are calculated without spin–orbit coupling, which would split Gd 4f.", "The remaining notes are on the crystal's structure and ground state.", "r²SCAN can choose the wrong magnetic order in a metal."], "structure": {"cell": {"a": 3.773, "b": 10.36, "c": 4.166}, "sites": [["Gd", "4c", 0, 0.1393, 0.25], ["Ni", "4c", 0, 0.4311, 0.25]], "relaxed_in": "r²SCAN", "starting_structure": "a measured one from the Crystallography Open Database"}, "values": {"filled_shells": {"Gd 5d": {"electrons_per_atom": 2.2, "centre_eV": -2.09, "lower_mark_eV": -3.7, "upper_mark_eV": -0.4}, "Gd 4f": {"electrons_per_atom": 7.0, "centre_eV": -5.16, "lower_mark_eV": -5.2, "upper_mark_eV": -5.1}, "Ni 3d": {"electrons_per_atom": 8.9, "centre_eV": -1.88, "lower_mark_eV": -2.7, "upper_mark_eV": -1.1}}, "states_at_the_fermi_level_per_eV_per_atom": 0.69, "mean_states_per_eV_per_atom_in_ranges_from_the_fermi_level": {"−1.5 to 0 eV": 1.34, "−0.3 to 0 eV": 0.66, "0 to 0.3 eV": 0.79, "0 to 1.5 eV": 0.99}, "shares_at_the_fermi_level_percent": {"Gd 5d": 54, "Ni 3d": 23, "Gd 4f": 2, "the rest": 21}, "states_at_the_fermi_level_per_eV_per_atom_of_its_element": {"Gd 5d": 0.74, "Gd 4f": 0.029, "Ni 3d": 0.32}}, "ground_state": {"method": "r²SCAN", "program": "our DFT code", "energy_above_hull_meV_per_atom": 0, "magnetic_order": "ferromagnetic"}, "notes_on_the_results": {"notes": ["Within 1.5 eV of the Fermi level the density of states, per eV and atom and averaged over about 0.1 eV, is highest (3.23) at −1.40 eV. It stays above half of that from −2.78 to −1.02 eV, which reaches beyond those 1.5 eV. Within 1.5 eV of the Fermi level it is lowest (0.41) at −0.75 eV."]}, "run_times": {"this_property": ["Our DFT code, r²SCAN single point with density of states (4 atoms, 900 k-points, 5,776-point k-mesh for the density of states, spin-polarised): 35 s on 16 vCPUs (AMD EPYC)."]}}